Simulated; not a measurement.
{"material": "amorphous Sb₁₀Te₈₂Se₈", "family": "selector and phase-change alloys", "design": {"base": "Te", "second": "Sb", "second_percent": 10, "third": "Se", "third_percent": 8, "fourth": null, "fourth_percent": 0}, "nominal_atomic_percent": {"Sb": 10.0, "Se": 8.0, "Te": 82.0}, "method": "A learned potential (a NEP) made 4 melts of about 100 atoms at 1400 K. The DFT code then cooled them on r²SCAN+rVV10's own forces, from 1200 to 300 K at 14 K/ps under 0.3 GPa, at Γ, with large-core PAW datasets, a cutoff of 300 eV, a smearing of 0.15 eV, steps of 10 fs and a loose convergence of the electrons. It then relaxed the atoms and the volume at 0 K, with its usual datasets. The load was chosen to bring six trial glasses near their measured densities when a learned potential cooled them. So fast a quench leaves more disorder than a real glass has, and the composition may really crystallise or unmix. The DFT code calculated the cells in r²SCAN+rVV10 at Γ, without spin. A cell counts as relaxed if no force is over 0.15 eV/Å. A learned potential proposes how the ions follow a strain or a field, and directions in which it slides are pinned. That can leave one cell's modulus a fifth too high. The moduli are Voigt's averages, an upper bound. Neighbours are counted within 0.4 Å of the sum of their covalent radii but not across four-membered rings, and their means are over the atoms. The mean bond length averages each kind of bond's median. The formation energy is from the elements' crystals, in the same build and at the same cutoff but on their own k-meshes, with no correction. The electrons' responses are plain r²SCAN's. ε∞ and the Born charges are by perturbation theory, on a shifted 2×2×2 mesh. The spectrum is the DFT code's, of independent electrons on a 2×2×2 mesh, with the empty bands raised by HSE06's shift. Tauc's line is fitted where α is 100,000 to 400,000 per cm. The index is at 1550 nm, from that spectrum alone. The index leaves out the defects' absorption, below the Tauc gap or under 0.25 eV in r²SCAN. From that cut up to the foot of the range of Tauc's fit, or to 0.2 eV above the cut if that is higher, ε₂ is capped by a curve of Tauc's form, (1 − cut/E)², which is scaled to meet the spectrum there, so that ε₂ falls to zero with no step. That shape is a choice. The index's standard error holds the cut and the cap still. A nearly gapless cell's index can be a fifth from the others'. The gap between a cell's HSE06 levels is left out where its gap at Γ in r²SCAN+rVV10 is under 0.25 eV, as such a cell may have a lower state with spin. In plain r²SCAN the mean gap of the cells whose HSE06 gaps are given is 0.50 eV at Γ, but 0.31 eV on the spectrum's mesh, so a gap at Γ can overstate a cell's band gap.", "check_against_measurements": "None of these values has been checked against measurements.", "density_g_per_cm3": {"mean": 5.632, "standard_error": 0.043, "cells": 4}, "youngs_modulus_gpa": null, "refractive_index": {"mean": 4.502, "standard_error": 0.112, "cells": 4}, "static_dielectric_constant": {"mean": 40.833, "standard_error": 3.837, "cells": 2}, "tauc_gap_ev": {"mean": 0.761, "standard_error": 0.037, "cells": 4}, "mean_coordination": {"mean": 2.26, "standard_error": 0.026, "cells": 4}, "mean_bond_length_angstrom": {"mean": 2.796, "standard_error": 0.006, "cells": 4}, "formation_energy_ev_per_atom": {"mean": 0.074, "standard_error": 0.002, "cells": 4}, "reuss_lower_bound_on_youngs_modulus_gpa": null, "neighbours": {"Sb": {"Sb": {"number": 0.05, "median_distance_angstrom": 2.904}, "Se": {"number": 0.875, "median_distance_angstrom": 2.625}, "Te": {"number": 2.25, "median_distance_angstrom": 2.851}}, "Se": {"Sb": {"number": 1.094, "median_distance_angstrom": 2.625}, "Te": {"number": 1.031, "median_distance_angstrom": 2.637}}, "Te": {"Sb": {"number": 0.274, "median_distance_angstrom": 2.851}, "Se": {"number": 0.101, "median_distance_angstrom": 2.637}, "Te": {"number": 1.787, "median_distance_angstrom": 2.817}}}, "spectrum": {"note": "Near and below the gap it includes the defect states that so fast a quench leaves. There one cell's transition can dominate, and so coarse a mesh can exaggerate it. Points that those lowest transitions dominate are left out.", "photon_energy_ev": [0.8, 1.3, 1.8, 2.3, 2.8, 3.3, 3.8], "epsilon_2": [3.456, 9.882, 18.351, 20.246, 18.686, 15.376, 11.417]}, "each_cells_hse06_gap_between_levels_at_gamma_ev": [0.946, 0.396, 0.839, null], "hse06_shift_of_the_spectrum_ev": 0.299, "each_cells_refractive_index": [4.602, 4.306, 4.761, 4.322], "notes_on_the_results": {"why_null": "Values of youngs_modulus_gpa and reuss_lower_bound_on_youngs_modulus_gpa that aren't known to be sound are left out.", "remarks": ["Cell 2 gave no response to a field. Its gap in r²SCAN is under 0.25 eV, at Γ or on a 2×2×2 mesh, which is too narrow for a response to a field.", "Cell 4 gave no response to a field. Its gap in r²SCAN is under 0.25 eV, at Γ or on a 2×2×2 mesh, which is too narrow for a response to a field.", "HSE06's highest filled and lowest empty levels at Γ may be a defect's.", "HSE06's shift is how much further apart it puts the six levels on each side of the gap, on average, than r²SCAN does.", "Tauc's line is fitted to the cells' mean r²SCAN spectrum of independent electrons, raised by HSE06's shift, where α is 100,000 to 400,000 cm⁻¹.", "The cells that have a spectrum have a mean density of 5.632 g/cm³.", "These cells' mean spectrum absorbs at the index's wavelength (α is about 30,000 cm⁻¹, before any cap), so that figure is the real part.", "The index depends on the place and the shape of its cut. With a linear ramp from 0.2 eV below the cut to 0.2 eV above it, in place of the cap, it would be 4.586."]}, "run_times": ["melt and quench on a learned NEP in LAMMPS, and an anneal on PET-MAD-S 1.6, of which only 4 hot melts are used here, 6 runs (100 atoms): 631 to 979 s each on 4 vCPUs (AMD EPYC, Intel Xeon).", "r²SCAN+rVV10 dynamics in the DFT code, for one of a quench's four stages, 16 runs (100 atoms): 185 to 320 s each on one H100.", "r²SCAN+rVV10 relaxation, 4 runs (100 atoms): 131 to 241 s each on 8 vCPUs (AMD EPYC).", "r²SCAN optical spectrum and HSE06 levels in the DFT code, 4 runs (100 atoms): 136 to 323 s each on 16 vCPUs (AMD EPYC, Intel Xeon).", "r²SCAN+rVV10 elastic constants in the DFT code, with the ions' moves proposed by the learned potential PET-MAD-S 1.6, 4 runs (100 atoms): 202 to 595 s each on 16 vCPUs (AMD EPYC, Intel Xeon).", "r²SCAN response to a field in the DFT code, 2 runs (100 atoms): 30 to 40 s each on one H100.", "r²SCAN+rVV10 force constants in the DFT code, along moves proposed by the learned potential PET-MAD-S 1.6, 2 runs (100 atoms): 139 to 206 s each on 16 vCPUs (AMD EPYC, Intel Xeon)."]}